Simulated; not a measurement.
{"formula": "Zn3InGaO6", "space_group": "R3m", "property": "surface energy and band edges", "of": {"face": "(0 0 0 1)", "terminations": ["O, with Zn at 0.60 Å, O at 2.57 Å and Zn at 3.17 Å beneath it as cut", "GaO, with O at 1.97 Å, Zn at 2.58 Å, O at 4.53 Å and In at 5.62 Å beneath it as cut"]}, "method": {"name": "r²SCAN on a slab", "program": "dft"}, "notes": ["The cut breaks 10.7 Ga–O (1.97 Å) bonds per nm², besides 10.7 Zn–O (2.56 Å) contacts, for the two new faces together.", "The slab's two sides differ, so its energy and stress are their means, and any pair of numbers is in the order of the terminations.", "The slab is bare and stoichiometric. A learned potential (PET-OMat) chose its cut.", "The remaining notes are on the crystal's structure and ground state.", "The gap of an oxide of Zn, Cd, In or tetravalent Sn in r²SCAN is often half the real one."], "caution": "Some of these results are doubtful; see the notes after them.", "structure": {"cell": {"a": 3.288, "c": 41.393}, "sites": [["Zn", "3a", 0, 0, 0], ["Zn", "3a", 0, 0, 0.1243], ["Zn", "3a", 0, 0, 0.5197], ["In", "3a", 0, 0, 0.2599], ["Ga", "3a", 0, 0, 0.3955], ["O", "3a", 0, 0, 0.0624], ["O", "3a", 0, 0, 0.1719], ["O", "3a", 0, 0, 0.3481], ["O", "3a", 0, 0, 0.4431], ["O", "3a", 0, 0, 0.5671], ["O", "3a", 0, 0, 0.9528]], "relaxed_in": "r²SCAN", "starting_structure": "a calculated one from the Materials Project", "slab": {"atoms": 22, "thickness_A": 27.6, "surface_cell": {"a": 3.29, "b": 3.29, "gamma": 120.0}}}, "values": {"mean_surface_energy_J_per_m2": null, "ionisation_energy_eV": null, "electron_affinity_eV": null}, "ground_state": {"method": "r²SCAN", "program": "dft", "energy_above_hull_meV_per_atom": 14, "magnetic_order": "none"}, "notes_on_the_results": {"notes": ["As cut, the slab has an electric field inside, from a polar cut or from charge that passes between its sides, and it wasn't relaxed. Another termination of this face needn't have one. Such a field tilts a slab's levels, and makes its energy depend on its thickness. So its figures are unreliable, and none is given as a value."], "on_the_method": {"known_error": "None applies, since it gives no value."}}, "run_times": {"this_property": ["The learned potential PET-OMat, first guess at the structure, which DFT may not use (11 atoms): 9 s on 4 vCPUs (AMD EPYC).", "The learned potential PET-OMat, screening and relaxations of candidate slabs, 6 runs (at most 128 atoms): from 31 s (1 face) to 4.0 min (14 faces) on 16 vCPUs, summing to 11 min.", "r²SCAN single point, 23 runs: from 14 s (44 atoms, 10 k-points, cell with vacuum) to 7.0 min (132 atoms, 36 k-points, cell with vacuum) on 16 vCPUs (AMD EPYC), summing to 41 min.", "r²SCAN single point, 7 runs: from 13 s (11 atoms, 98 k-points) to 36 s (11 atoms, 234 k-points) on 4 vCPUs (AMD EPYC), summing to 2.9 min.", "r²SCAN relaxation in a fixed cell (77 atoms, 6 k-points, cell with vacuum, 5 steps): 33 s on 16 vCPUs (AMD EPYC).", "r²SCAN single point, 2 runs: 15 s (11 atoms, 120 k-points) and 7.8 min (77 atoms, 8 k-points, cell with vacuum) on 4 vCPUs (AMD EPYC).", "r²SCAN relaxation in a fixed cell, 3 runs (cell with vacuum): from 24 s (44 atoms, 10 k-points, 5 steps) to 67 s (121 atoms, 6 k-points, 5 steps) on 16 vCPUs (AMD EPYC), summing to 2.3 min.", "r²SCAN single point with band energies, 2 runs (cell with vacuum): 88 s (66 atoms, 18 k-points, bands at 29 k-points) and 2.9 min (121 atoms, 8 k-points, bands at 22 k-points) on 16 vCPUs (AMD EPYC).", "r²SCAN single point with band energies, 2 runs (11 atoms, bands at 1 k-point): 6 s (64 k-points) and 7 s (100 k-points) on 4 vCPUs (AMD EPYC).", "HSE06 single point with band energies (11 atoms, 100 k-points, bands at 1 k-point): 73 s on 16 vCPUs (Intel Xeon).", "HSE06 single point, 2 runs (cell with vacuum): 99 s (77 atoms, 3 k-points) and 1.8 min (44 atoms, 10 k-points) on 16 vCPUs (AMD EPYC).", "Together these used 18 vCPU-hours.", "These runs were for 8 cuts of its faces together."]}}